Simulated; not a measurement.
{"formula": "RbSbTe2", "space_group": "R-3m", "property": "band gap", "method": {"name": "HSE06, without phonons or spin–orbit coupling, but for the values that name the coupling", "program": "dft", "known_error": "In our tests on 150 semiconductors to which it gave 1 to 4 eV, HSE06 missed the measured gap by 0.3 eV on average, and was up to about 1 eV too narrow in ionic ones."}, "notes": ["HSE06's band edges were sought on its k-mesh, at points where the ground state's bands lie at or near their edges, and where its own levels pointed to a narrower gap. So a place that symmetry doesn't fix is usually taken from those bands, and is only rough.", "The change that spin–orbit coupling makes to the gap is from HSE06 made self-consistent with it.", "In our tests on 16 gaps under 4 eV, HSE06 with the coupling was 0.2 eV narrower than measured on average, and it can be 1 eV narrower in an ionic crystal.", "Coordinates of k are in the reciprocal axes of the conventional cell."], "structure": {"cell": {"a": 4.47, "c": 25.549}, "sites": [["Rb", "3a", 0, 0, 0], ["Sb", "3b", 0, 0, 0.5], ["Te", "6c", 0, 0, 0.2335]], "relaxed_in": "r²SCAN+rVV10", "starting_structure": "a calculated one, made by putting other elements into a structure from the Materials Project or the Crystallography Open Database and relaxing it with the learned potential PET-OMat"}, "values": {"band_gap_eV": 1.18, "gap_type": "indirect", "valence_top_at": "near k = (0.07, 0.14, 0.72)", "conduction_bottom_at": "zone-boundary point k = (0, 0, 1.5)", "least_direct_gap_eV": 1.64, "least_direct_gap_at": "near k = (0, 0.17, 0.45)", "band_gap_with_spin_orbit_eV": 0.99, "least_direct_gap_with_spin_orbit_eV": 1.42}, "ground_state": {"method": "r²SCAN+rVV10", "program": "dft", "energy_above_hull_meV_per_atom": 0, "band_gap_eV": 0.95, "band_gap_with_spin_orbit_eV": 0.8, "magnetic_order": "none"}, "run_times": {"this_property": ["HSE06 single point with band energies, 2 runs (4 atoms): 12 s (32 k-points, bands at 3 k-points) and 14 s (108 k-points, bands at 4 k-points) on 16 vCPUs (Intel Xeon).", "HSE06+SOC single point with band energies (4 atoms, 32 k-points, bands at 3 k-points): 55 s on 16 vCPUs (Intel Xeon 6975P-C).", "Together these used 22 vCPU-minutes."]}}